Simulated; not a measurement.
{"formula": "C11H11NO3S", "space_group": "P-1", "property": "orbital make-up of the electronic states", "method": {"name": "r²SCAN+rVV10, with Löwdin's projections of the states", "program": "our DFT code", "known_error": "In our tests on 61 crystals, our DFT code and VASP agreed within 0.05 eV on a centre and 1 point on a share nine times in ten, but another choice of orbitals often changes a share by 10 to 60% of itself, and typically moves a centre by 0.1 eV, or by 0.3 for an early metal's d and 0.7 for a metal's p."}, "notes": ["Our DFT code projects the states on free atoms' orbitals, made orthogonal by Löwdin's method, and our own script averages over energy, so counts and shares are approximate.", "A shell's centre is the mean energy of the middle 80% of its filled states, over all its element's atoms, and its marks are the means around their 10% and 90% points. Its count includes its share of the bonds, so a formally empty shell has one too.", "Energies are from the valence-band top, and states are counted down to −12 eV. A shell may have gaps between its marks, so its centre is a mean and needn't be a level. Weight in a distant band can pull a mark far out, and the centre too.", "The shares of the highest filled and the lowest empty state are means over any states that are degenerate with them. Those within 0.3 eV can differ, since a flatter band nearby can outweigh that state.", "The rest of the states lies in shells that aren't named, such as most elements' outer s, or in no orbital, as between the atoms.", "The remaining notes are on the crystal's structure and ground state.", "In a crystal of molecules, the gap in r²SCAN+rVV10 was typically 35 to 45% narrower than by G₀W₀ in our tests."], "caution": "Some of these results are doubtful; see the notes after them.", "values": {"filled_shells": {"C 2p": {"electrons_per_atom": 2.7, "centre_eV": -5.43, "lower_mark_eV": -9.6, "upper_mark_eV": -1.8}, "H 1s": {"electrons_per_atom": 0.7, "centre_eV": -5.98, "lower_mark_eV": -10.4, "upper_mark_eV": -3.4}, "O 2p": {"electrons_per_atom": 4.6, "centre_eV": -4.47, "lower_mark_eV": -8.6, "upper_mark_eV": -1.7}, "N 2p": {"electrons_per_atom": 3.3, "centre_eV": -6.2, "lower_mark_eV": -11.1, "upper_mark_eV": -1.0}, "S 3p": {"electrons_per_atom": 3.9, "centre_eV": -3.5, "lower_mark_eV": -7.8, "upper_mark_eV": -0.7}}, "shares_within_0.3_eV_of_the_valence_band_top_percent": {"C 2p": 58, "O 2p": 15, "S 3p": 14, "N 2p": 11, "H 1s": 1, "the rest": 1}, "shares_within_0.3_eV_of_the_conduction_band_bottom_percent": {"C 2p": 74, "O 2p": 9, "S 3p": 4, "H 1s": 2, "N 2p": 1, "the rest": 11}, "shares_of_the_highest_filled_state_percent": {"C 2p": 53, "S 3p": 21, "O 2p": 16, "N 2p": 8, "the rest": 1}, "shares_of_the_lowest_empty_state_percent": {"C 2p": 74, "O 2p": 8, "S 3p": 3, "H 1s": 2, "N 2p": 1, "the rest": 12}}, "structure": {"cell": {"a": 7.151, "b": 7.211, "c": 10.277, "alpha": 84.33, "beta": 84.67, "gamma": 70.12}, "sites": [["C", "2i", 0.0445, 0.1792, 0.0911], ["C", "2i", 0.0559, 0.3042, 0.8277], ["C", "2i", 0.1243, 0.6335, 0.0984], ["C", "2i", 0.1286, 0.697, 0.9667], ["C", "2i", 0.1701, 0.0011, 0.3035], ["C", "2i", 0.1814, 0.7963, 0.7266], ["C", "2i", 0.1839, 0.2662, 0.4423], ["C", "2i", 0.2246, 0.1173, 0.0168], ["C", "2i", 0.2282, 0.181, 0.8847], ["C", "2i", 0.2995, 0.111, 0.346], ["C", "2i", 0.3129, 0.3783, 0.4753], ["H", "2i", 0.0631, 0.3515, 0.7247], ["H", "2i", 0.0513, 0.3691, 0.3976], ["H", "2i", 0.1002, 0.9426, 0.3889], ["H", "2i", 0.1396, 0.1928, 0.5316], ["H", "2i", 0.258, 0.5387, 0.1433], ["H", "2i", 0.259, 0.8765, 0.2471], ["H", "2i", 0.358, 0.0195, 0.0607], ["H", "2i", 0.3662, 0.135, 0.8241], ["H", "2i", 0.357, 0.1825, 0.2603], ["H", "2i", 0.4272, 0.0028, 0.3922], ["H", "2i", 0.4439, 0.5618, 0.4019], ["O", "2i", 0.2425, 0.8253, 0.6145], ["O", "2i", 0.3392, 0.5045, 0.3805], ["O", "2i", 0.3902, 0.3497, 0.5809], ["N", "2i", 0.0119, 0.1285, 0.2228], ["S", "2i", 0.3319, 0.6462, 0.853]], "relaxed_in": "r²SCAN+rVV10", "starting_structure": "a measured one from the Crystallography Open Database"}, "ground_state": {"method": "r²SCAN+rVV10", "program": "our DFT code", "energy_above_hull_meV_per_atom": 155, "magnetic_order": "none"}, "notes_on_the_results": {"notes": ["What a shell has below the lowest energy that is counted, as in the 2s bands of N, O and F, is left out, so its count can be short. That limit may run through a band here, so the marks and centres of H 1s and N 2p may depend on it.", "The remaining notes are on the crystal's structure and ground state.", "Its volume ends 7% smaller than in the measured structure from which it began. The calculation leaves out thermal and zero-point expansion."]}, "run_times": {"this_property": ["Our DFT code, r²SCAN+rVV10 single point with density of states (54 atoms, 48 k-points, 432-point k-mesh for the density of states): 99 s on 16 vCPUs (AMD EPYC)."]}}